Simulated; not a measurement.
{"formula": "Y3Si6N11", "space_group": "P4bm", "property": "dielectric response", "method": {"name": "r²SCAN perturbation theory, at 0 K", "program": "dft", "known_error": "In our tests against measurements, in r²SCAN, electronic permittivities of main-group and closed-shell compounds were typically 4% too high (65 crystals), and static ones under 20 were 4% off (85, mostly measured at room temperature)."}, "notes": ["The indices and the reflectance, at normal incidence, hold well below the gap and above the vibrations, and the polarisability is by Clausius and Mossotti's relation. A single permittivity is a mean over directions, and the single index and the reflectance follow from the mean electronic permittivity. The principal indices are listed lowest first, and the birefringence is their spread.", "Tensors have x along a and y in the plane of a and b, and a Born tensor is that of the atom at its site's listed position, with a row for each direction of the field. An element's sites are numbered in the structure's order.", "The listed frequencies are harmonic, at Γ and transverse, with each degenerate set given once. Stability away from Γ wasn't calculated.", "The static permittivity is for a cell that keeps its shape, so it leaves out any part from a piezoelectric strain.", "The remaining notes are on the crystal's structure and ground state.", "The gap in r²SCAN is typically 20 to 30% too narrow, by our tests."], "structure": {"cell": {"a": 9.9, "c": 4.85}, "sites": [["Y", "2a", 0, 0, 0], ["Y", "4c", 0.1826, 0.6826, 0.0128], ["Si", "4c", 0.3809, 0.8809, 0.07], ["Si", "8d", 0.0798, 0.2083, 0.5579], ["N", "2b", 0.5, 0, 0.1012], ["N", "4c", 0.3476, 0.8476, 0.7218], ["N", "8d", 0.0791, 0.2235, 0.2036], ["N", "8d", 0.0793, 0.8189, 0.6799]], "relaxed_in": "r²SCAN", "starting_structure": "a calculated one from the Materials Project"}, "values": {"static_permittivity": 13.7, "electronic_permittivity": 4.83, "ionic_permittivity": 8.84, "refractive_index": 2.2, "principal_refractive_indices": [2.166, 2.213, 2.213], "birefringence": 0.047, "reflectance_below_the_gap": 0.14, "electronic_polarisability_Å3_per_formula_unit": 31.8, "static_permittivity_tensor": [[15.1, 0, 0], [0, 15.1, 0], [0, 0, 10.9]], "electronic_permittivity_tensor": [[4.9, 0, 0], [0, 4.9, 0], [0, 0, 4.69]], "born_charges_e": [{"site": "Y1", "mean": 3.55, "tensor": [[3.72, -0.08, 0], [0.08, 3.72, 0], [0, 0, 3.21]]}, {"site": "Y2", "mean": 3.68, "tensor": [[3.95, -0.29, -0.11], [-0.29, 3.95, -0.11], [-0.14, -0.14, 3.13]]}, {"site": "Si1", "mean": 3.2, "tensor": [[3.38, 0.43, 0.08], [0.43, 3.38, 0.08], [-0.01, -0.01, 2.83]]}, {"site": "Si2", "mean": 3.18, "tensor": [[3.18, 0.38, 0], [0.23, 2.69, -0.37], [0.03, -0.19, 3.67]]}, {"site": "N1", "mean": -2.87, "tensor": [[-3.63, -0.84, 0], [-0.84, -3.63, 0], [0, 0, -1.34]]}, {"site": "N2", "mean": -2.62, "tensor": [[-2.38, 0.48, -0.27], [0.48, -2.38, -0.27], [-0.17, -0.17, -3.09]]}, {"site": "N3", "mean": -2.71, "tensor": [[-2.37, -0.27, 0.13], [-0.23, -2.71, 0.32], [0.07, 0.26, -3.04]]}, {"site": "N4", "mean": -2.77, "tensor": [[-3.32, -0.06, -0.21], [-0.04, -2.46, 0.17], [-0.2, 0.12, -2.53]]}], "infrared_active_frequencies_cm-1": [92, 127, 137, 165, 173, 176, 192, 209, 213, 215, 221, 264, 288, 293, 317, 373, 396, 400, 418, 451, 456, 477, 479, 505, 524, 557, 559, 590, 590, 665, 688, 694, 702, 730, 736, 784, 874, 875, 901, 925, 936, 969, 992, 1034, 1052, 1193], "permittivity_that_each_adds": [0.13, 1.01, 0.17, 0.03, 1.21, 0.35, 0.16, 0.33, 1.55, 0.34, 0.09, 0.08, 0.03, 0.04, 0.02, 0.02, 0.28, 0.0, 0.07, 0.06, 0.33, 0.02, 0.41, 0.12, 0.14, 0.02, 0.13, 0.02, 0.0, 0.03, 0.09, 0.06, 0.04, 0.11, 0.12, 0.17, 0.13, 0.32, 0.37, 0.0, 0.01, 0.04, 0.0, 0.13, 0.02, 0.06], "other_optical_frequencies_cm-1": [106, 108, 124, 158, 202, 207, 220, 220, 223, 257, 297, 299, 307, 334, 360, 403, 408, 418, 437, 453, 506, 508, 521, 559, 583, 643, 662, 691, 702, 742, 760, 779, 874, 880, 918, 932, 956, 976, 980, 1042, 1084], "highest_polar_longitudinal_frequency_cm-1": 1214}, "ground_state": {"method": "r²SCAN", "program": "dft", "energy_above_hull_meV_per_atom": 0, "magnetic_order": "none"}, "notes_on_the_results": {"notes": ["Of the 8.84 that the ions add to the mean permittivity, 1.55 comes from the vibration at 213 cm⁻¹ (kinetic energy 41% Y, 30% N and 29% Si), 1.21 from that at 173 cm⁻¹ (56% Y, 27% N and 18% Si) and 1.01 from that at 127 cm⁻¹ (84% Y). The lowest vibration that adds 0.1 or more is at 92 cm⁻¹ (76% Y and 16% N), and adds 0.13. The polar vibrations' mean frequency, weighted by what each adds and taken over inverse squares, is 207 cm⁻¹.", "The lowest optical vibration's kinetic energy is 76% Y and 16% N, and the highest one's 82% N and 18% Si."]}, "run_times": {"this_property": ["r²SCAN DFPT Γ-point phonons, permittivity and Born charges with their ground state (40 atoms, 24 k-points, further k-points of its own for the field's response): 1.9 min on 16 vCPUs (AMD EPYC)."]}}